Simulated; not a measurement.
{"formula": "Y13Co2", "space_group": "P-1", "property": "magnetic moments under pressure", "method": {"name": "r²SCAN, from cells of slightly less and more volume with the shape and atoms relaxed, at 0 K", "program": "dft", "known_error": "In our tests of r²SCAN on three strongly magnetic metals, the net moment's fall with pressure was within 12% of the measured one in two of them, but three times too small in YFe₂, and in 29 crystals whose d ln m/d ln V was 1 or more, another meta-GGA found no magnetic order in half, and typically differed by a factor of two in the rest."}, "notes": ["The remaining notes are on the crystal's structure and ground state.", "r²SCAN puts the magnetic metals Cr, Fe and Co too low in energy beside many of their compounds, so one that has been made can seem unstable, most of all where that element is among its competing phases.", "r²SCAN can give a metal moments that are too large, or that the real one lacks, and can choose the wrong order."], "structure": {"cell": {"a": 6.374, "b": 8.176, "c": 9.793, "alpha": 65.13, "beta": 84.56, "gamma": 82.48}, "sites": [["Y", "1a", 0, 0, 0], ["Y", "2i", 0.0647, 0.8426, 0.6891], ["Y", "2i", 0.1629, 0.6832, 0.3878], ["Y", "2i", 0.2272, 0.5428, 0.071], ["Y", "2i", 0.3107, 0.387, 0.7742], ["Y", "2i", 0.3974, 0.2299, 0.4536], ["Y", "2i", 0.4577, 0.0801, 0.1526], ["Co", "2i", 0.1951, 0.119, 0.721]], "relaxed_in": "r²SCAN", "starting_structure": "a calculated one from the Alexandria database"}, "values": {"log_moment_slope_with_log_volume": 0.53, "hydrostatic_bulk_modulus_GPa": 38.8}, "ground_state": {"method": "r²SCAN", "program": "dft", "energy_above_hull_meV_per_atom": 57, "magnetic_order": "antiferromagnetic"}, "notes_on_the_results": {"notes": ["With 2% less and more volume (steps of 0.02 in ln V), and the shape and atoms relaxed, in the same magnetic order, the pressure changes by +0.80 and −0.75 GPa, which is a bulk modulus of 38.8 GPa. Each 1% of volume changes a by 0.33%, b by 0.34% and c by 0.33%, and the angles too.", "The integral of the spin density's size, which is 0.41 μB per atom, changes by −0.76% when squeezed and by +1.36% when stretched, so d ln m/d ln V is 0.53."]}, "run_times": {"this_property": ["r²SCAN relaxation in a fixed cell, 9 runs (30 atoms, 120 k-points, spin-polarised): from 5.7 min (1 step) to 18 min (4 steps) on 16 vCPUs, summing to 2.1 h."]}}